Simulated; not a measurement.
{"formula": "TiPt7", "space_group": "I4/mmm", "property": "optical response and colour of a metal", "method": {"name": "r²SCAN", "program": "dft", "known_error": "In our tests on 21 metals, its reflectance near 633 nm missed the measured one by 4 percentage points in the median, but by 19 to 28 in copper, TiN and AuAl₂, and in an earlier test by 38 in VN."}, "notes": ["The spectrum is that of independent particles, without local fields or spin–orbit coupling. The free electrons' damping isn't calculated, but taken as 0.1 eV. The transitions between bands are smeared by 0.1 eV, and their lifetimes, which would smooth peaks and dips, are left out.", "A reflectance is a flat surface's at normal incidence, and the colour is that of its mirror reflection in daylight. They and ε are means over polarisations. The film is free-standing and has that mean ε, and the sunlight is AM1.5G. The sphere is far smaller than the wavelength, and a value for a range is a mean over photon energy.", "The lowest plasmon is taken as the first energy at which ε₁ rises through zero with an ε₂ under 2, or under 5 if that zero is sharp."], "structure": {"cell": {"a": 3.929, "c": 15.734}, "sites": [["Ti", "2a", 0, 0, 0], ["Pt", "2b", 0, 0, 0.5], ["Pt", "4e", 0, 0, 0.2544], ["Pt", "8g", 0, 0.5, 0.1201]], "relaxed_in": "r²SCAN", "starting_structure": "a calculated one from the Alexandria database"}, "values": {"unscreened_plasma_energy_of_free_electrons_eV": 4.18, "least_unscreened_plasma_energy_over_polarisations_eV": 2.86, "polarisation_of_plasmon_and_onset": "across c", "lowest_plasmon_eV": null, "interband_onset_eV": null, "reflectance_percent": {"450 nm": 64, "550 nm": 68, "633 nm": 70, "650 nm": 71}, "permittivity_at_633_nm": {"ε1": -14, "ε2": 31}, "interband_ε2": {"0.5 eV": 105, "0.75 eV": 97, "1 eV": 72, "1.25 eV": 60, "1.5 eV": 54, "2 eV": 31, "3 eV": 19, "5 eV": 5.9}, "plasmonic_quality_−ε1/ε2_at_633_nm": 0.46, "colour_CIELAB": {"L*": 86, "a*": 0, "b*": 4, "C*": 4}, "sunlight_absorbed_by_an_opaque_piece_percent": 29, "daylight_through_a_10_nm_film_percent": 14, "width_of_hyperbolic_range_eV": 0.0, "absorption_of_a_small_sphere_in_water_um2_per_um3": {"400 to 700 nm": 10, "700 to 1350 nm": 2.5}, "mean_interband_ε2_from_800_to_2500_nm": 76}, "ground_state": {"method": "r²SCAN", "program": "dft", "energy_above_hull_meV_per_atom": 26, "magnetic_order": "none"}, "notes_on_the_results": {"notes": ["The free electrons' plasma energy is 4.18 eV (4.7 across c and 2.9 along c). The plasmon is given for light polarised across c, where the crystal conducts best. That polarisation's ε₁ first rises through zero at 7.83 eV, but with an ε₂ of 4.5 that is too damped to count as a plasmon. With such a loss a zero counts only if its width is under a fifth of its energy, and this one's width is more than that energy. That polarisation has no plasmon up to 24 eV.", "For light polarised across c, the ε₂ of the transitions between bands is already over 1 at 0.3 eV, the lowest energy that is looked at, so no onset is given.", "The absorption of a small sphere of it in water has no strong, clear peak between 0.5 and 5 eV, but rises to 90 μm² per μm³ by 5 eV. The sphere's plasmon needs ε₁ near −3.5 and a small ε₂.", "From 0.34 eV to 1.15 eV, ε₁ is negative for one polarisation and positive for another, and that is the widest of several such stretches. But to count as hyperbolic it has to be larger in size than ε₂ in both, and no such range is 0.05 eV wide. Within that stretch it comes nearest at 0.54 eV, where ε is −55 + 122i across c and 43 + 96i along c."]}, "run_times": {"this_property": ["r²SCAN single point with independent-particle optics (8 atoms, 512 k-points, 78 empty bands): 21 min on 4 vCPUs (AMD EPYC)."]}}